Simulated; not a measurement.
{"formula": "BaCa(CO3)2", "space_group": "P2_1/m", "property": "point defect", "of": {"defect": "Cl on O's site", "site": ["O", "2e", 0.64, 0.25, 0.5085]}, "method": {"name": "HSE06 supercell at one k-point, with the atoms held where r²SCAN left them after a search in PBEsol, and corrected for its size", "program": "VASP 6.6.1, with our DFT code for the band gap and the permittivities, and pydefect 0.10.1 for the correction", "known_error": "Twenty donors' levels were 0.13 eV from measured ones on average, but the eight deeper than 0.1 eV were 0.3 off and the worst 1.2."}, "notes": ["A charge more negative than −1 would be unusual for this defect, and isn't counted. Its last electrons may be trapped on the host's atoms beside it.", "Only the nearest neighbours are listed, so longer bonds may be left out.", "The remaining notes are on the crystal's structure and ground state.", "The gap in r²SCAN is typically 20 to 30% too narrow, by our tests."], "caution": "Some of these results are doubtful; see the notes after them.", "structure": {"cell": {"a": 6.541, "b": 5.249, "c": 8.094, "beta": 106.21}, "sites": [["Ba", "2e", 0.2102, 0.25, 0.3518], ["Ca", "2e", 0.3038, 0.25, 0.8767], ["C", "2e", 0.7478, 0.25, 0.399], ["C", "2e", 0.7531, 0.25, 0.8854], ["O", "2e", 0.64, 0.25, 0.5085], ["O", "2e", 0.9374, 0.25, 0.8638], ["O", "4f", 0.1923, 0.5382, 0.6538], ["O", "4f", 0.3475, 0.5394, 0.1064]], "relaxed_in": "r²SCAN", "starting_structure": "a measured one from the Crystallography Open Database"}, "values": {"host_band_gap_eV": 6.72, "stable_charges": [1, 0, -1], "further_charges_may_be_stable": true, "transition_levels": [{"charges": "+1/0", "above_valence_band_eV": 3.51, "below_conduction_band_eV": 3.21}, {"charges": "0/-1", "above_valence_band_eV": 3.65, "below_conduction_band_eV": 3.07}]}, "ground_state": {"method": "r²SCAN", "program": "our DFT code", "energy_above_hull_meV_per_atom": 0, "magnetic_order": "none"}, "notes_on_the_results": {"notes": ["Charges from +1 to −3 were calculated, in a supercell of 80 atoms whose images lie 10.3 Å apart. There, at one mean-value k-point, away from Γ, VASP relaxed 18 defect structures with PBEsol, and then, with r²SCAN, the best at each charge that the defect held. A relaxation stops, often at its first step in the second functional, once it is predicted to gain under 4 meV more in the first or 8 meV in the second, and that gain is counted. One that runs out of steps may have up to 50 meV left. The size correction (after Kumagai and Oba) uses a static permittivity of 7.4 to 9.6 by axis. Of three sites it is on the one that is lowest at a charge of +1, by 0.31 and 0.35 eV in PBEsol. Its other charges were started only there, and on another site its levels may differ. Of the four sites that O has, only three were calculated.", "VASP then ran HSE06 on five of the defect's structures and on the perfect cell, with the atoms held. Those are the states that were stable in r²SCAN or might become so, and the hybrid hasn't tested any other charge. The valence-band top is the perfect cell's highest level, moved by r²SCAN's step from its k-point to the true top, and the gap of 6.7 eV is HSE06's by our DFT code.", "The study in r²SCAN has these doubts. At a charge of −3, but for the move of the conduction-band bottom to HSE06's, electrons are bound hardly more deeply than in the perfect crystal, if at all, and may lie on the host. So that charge isn't counted. Whether a charge more negative than −1 is stable isn't known, since that turns on an energy that this method can't give. The hybrid ran only on its structures, so a level beside a charge of −3 isn't settled here either.", "As the Fermi level rises through the gap, the defect's charge seems to go from +1 to 0, then −1, then −3. (+1/0) lies 3.51 eV above the valence-band top and 3.21 eV below the conduction-band bottom. (0/−1) lies 3.65 eV above the valence-band top and 3.07 eV below the conduction-band bottom. (−1/−3) isn't settled, and came out 5.95 eV above the valence-band top and 0.77 eV below the conduction-band bottom. It takes more than one electron at once (negative U), and there the charge −2 lies 0.28 eV higher.", "Counting from the valence-band top, the study from r²SCAN's energies, in the same gap, has (+1/0) at 3.33 eV; (0/−1) at 3.58 eV; (−1/−3) at 5.84 eV. Not all of that study's levels are settled.", "At a charge of +1, it has 1 C at 1.82 Å, where O had 1 C at 1.28 Å, and lies 0.3 Å off the site. At a charge of 0, with one unpaired electron and 53% of the atoms' spin on one C, it has 2 C at 2.47 to 2.72 Å, 3 Ba at 2.92 to 3.00 Å, 4 O at 2.96 Å and 1 Ca at 3.50 Å, where O had 1 C at 1.28 Å, 2 O at 2.23 Å and 3 Ba at 2.74 to 2.92 Å, and lies 0.5 Å off the site, and one C atom has moved 0.7 Å away from the defect's site. At a charge of −1, it has 2 C at 2.71 to 2.96 Å, 3 Ba at 2.87 to 2.98 Å, 9 O at 2.93 to 3.22 Å and 1 Ca at 3.27 Å, where O had 1 C at 1.28 Å, 5 O at 2.23 to 3.18 Å and 3 Ba at 2.74 to 2.92 Å, and lies 0.7 Å off the site, and one C atom has moved 1.1 Å away from the defect's site. At a charge of −3, it has 4 C at 2.74 to 3.34 Å, 3 Ba at 2.86 to 2.99 Å, 9 O at 2.93 to 3.26 Å and 1 Ca at 2.95 Å, where O had 2 C at 1.28 to 2.93 Å, 3 O at 2.23 to 2.99 Å and 3 Ba at 2.74 to 2.92 Å, and lies 1.0 Å off the site, and one C atom has moved 0.7 Å away from the defect's site.", "The charge 0 is stable by only 0.07 eV, which is within this method's error, so it may not be stable at all. HSE06 often makes so wide a gap too narrow, by a few tenths of an eV or, in the widest, by over 2 eV, so levels may lie further from one edge or both than is given, and one just inside the true gap may be missed."]}, "run_times": {"this_property": ["Our DFT code, r²SCAN single point (20 atoms, 36 k-points): 9 s on 4 vCPUs (AMD EPYC).", "Our DFT code, HSE06 single point with band energies (20 atoms, 24 k-points, bands at 2 k-points): 53 s on 16 vCPUs (AMD EPYC).", "Our DFT code, r²SCAN single point with band energies (20 atoms, 72 k-points, bands at 4 k-points): 15 s on 4 vCPUs (AMD EPYC).", "Our DFT code, r²SCAN DFPT Γ-point phonons, permittivity and Born charges with their ground state (20 atoms, 36 k-points, further k-points of its own for the field's response): 36 s on 16 vCPUs (AMD EPYC).", "pydefect, finite-size charge corrections, 23 runs: 2 to 3 s each on 4 vCPUs, summing to 51 s.", "Its runs, timed or not, include those on the perfect crystal, and the semilocal search for the defect's structures."]}}